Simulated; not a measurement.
{"fragment": "Ir(acac)(CO)2", "formula": "IrC7H7O4", "covered_by": "CH3*, 12 in the cell, or 6.6 a nm²", "abbreviations": {"acac": "acetylacetonate, C5H7O2"}, "face": "Ir(211)", "about": "Part of a network of reactions for the thermal atomic layer deposition of Ir on itself. The slab was cut from the crystal at rev-vdW-DF2's lattice (a = 3.859 Å), and is 8.5 Å thick, with its lowest 50% of atoms held. It has (111) terraces three atoms wide, between (100) steps. In rev-vdW-DF2's tests of this slab with Cl, CO and an adatom, a finer k-mesh than the energies' moved an energy of adsorption by up to 0.008 eV (0.4%), a wider cell (where the site was the same) by 0.009 eV (0.5%), and more held layers by 0.02 eV (1.2%), where the percentages are of those energies' mean size.", "method": "Plane-wave PAW DFT in our DFT code. rev-vdW-DF2 made the structures and vibrations, from starts that learned potentials proposed, and r²SCAN+rVV10, optB88-vdW and RPBE are single points on those structures. optB88-vdW is close kin to rev-vdW-DF2, so their agreement shows little. RPBE has no dispersion, so it binds large fragments too weakly, to the slab and to each other. A star marks what is adsorbed. Energies are electronic, with no zero-point energy unless they say so. PET-MAD ran with D3 dispersion. The slab is Ir120, with its lowest 60 atoms held, in a cell of 1.82 nm² by 27.5 Å, with a dipole correction. Its k-mesh is 2×2 shifted for structures and 2×2 shifted for energies, which are extrapolated from a Gaussian smearing of 0.2 eV. Each energy had a search for lower electronic states. rev-vdW-DF2's also tested for a magnet, and the other methods have spin only where it found one. In a bond or a structure the slab's atoms are marked (s) and the layer's (l), and z is from the slab's highest atom under the layer alone. Atoms count as bonded within 1.22 times the sum of their covalent radii plus 0.1 Å, and hollows of different stacking aren't told apart. Wavenumbers are with the slab held still, so by the reduced mass the stretch of a bond to one of its atoms is too low, by up to about half where that atom is much the lighter. The layer is held still too, so the stretch of a heavy atom's bond to one of its light atoms can be several times too low. The layer's copies are spectators, and whatever the equation names is added to them. Every structure has that same count, which stay whole on the slab but are arranged anew, and its energy is taken against the layer alone, as its own search arranged it, which needn't be the lowest way. What is added can squeeze the spectators into the rest of a small cell, which can cost more than on a wide face at this coverage. Only a metal atom that is added, bare or in a complex, may bond to spectators, and not if one of its ligands is their like. Any other bond to one counts as another species, and so as another step. Whether such a layer would form, or last at a process's temperature, isn't tested here.", "the_layer_alone_in_rev-vdW-DF2": {"copies_by_their_bonds": {"C to 1 Ir": 10, "C to 2 Ir; H to 1 Ir": 2}}, "known_errors": ["Against 9 binding energies of H, O and small molecules on Ru, Rh and Ir, derived from measurements, the mean absolute error was 0.33 eV (29% of the mean size) in rev-vdW-DF2, 0.49 (43%) in r²SCAN+rVV10, 0.33 (29%) in optB88-vdW and 0.29 (25%) in RPBE. In rev-vdW-DF2, all of them were too strong. RPBE's error is mostly that of NH₃ and two alkanes, which it binds too weakly or not at all. In rev-vdW-DF2, 7 differences between them of over 0.2 eV (0.61 on average) were 25% off, and 100% had the right sign. So rev-vdW-DF2 missed our pass mark (0.2 eV and 25%, with differences under 50% off and 85% right in sign). Trends between faces are barely tested. No measured case had a halogen, a precursor or a large ligand, or was on Mo or a compound.", "In all 26 whole reactions that were checked against tabulated enthalpies (of metal halides, carbonyls and RuO₄), all four methods put the way from the gaseous precursor to the film too far uphill, by a mean 1.6 to 1.9 eV a molecule (47% to 57% of the mean size). Their spread doesn't show this error, and how it's shared among the steps is unknown.", "That check is of clean faces. Among spectators only two values were checked, water's binding among O on Ru and CO's barrier to burning among O on Rh (with 0.44 of a layer, against the measured 0.5), and the mean absolute error was 0.18 eV (20% of the mean size) in rev-vdW-DF2, 0.33 (37%) in r²SCAN+rVV10, 0.18 (21%) in optB88-vdW and 0.27 (30%) in RPBE. These are too few for a pass.", "A lower arrangement may exist. A fragment that is no step's reactant has seldom had such a start.", "Of 161 random states and tops on covered faces, a search twice as long from another seed found one lower by over 0.1 eV for 29 (18%), by 1.12 eV at most, and only a higher one for 25. It found one for 1 of the 2 that had none.", "In 14 random cases with no spin in the narrower cells, VASP's r²SCAN+rVV10 gave the saddles' heights over their two ends within 0.008 eV of this program's on average (1.0% of their mean size), and 0.04 eV at worst."], "search": "The learned potential PET-MAD relaxed 56 starts, and then 32 changes to the lowest. The starts brought the free molecule down onto the layer or into a hole in it, or took its poses from the clean face, so a lower form may lie behind a barrier. Some were set aside, as it broke up (2 starts). Another learned potential relaxed the lowest again. DFT relaxed 5 of the proposed structures.", "reaction": "Ir(acac)(CO)2(g) → Ir(acac)(CO)2*", "its_energy_eV": {"covered": {"rev-vdW-DF2": -1.48, "r²SCAN+rVV10": -2.19, "optB88-vdW": -1.46, "signs": "differ, but only by RPBE's"}, "clean": {"rev-vdW-DF2": -4.36, "r²SCAN+rVV10": -5.1, "optB88-vdW": -4.24, "RPBE": -1.97}}, "rise_from_the_clean_face_eV": {"rev-vdW-DF2": 2.88, "r²SCAN+rVV10": 2.91, "optB88-vdW": 2.79, "RPBE": 4.41, "range": "1.62 eV, 50% of their mean size (0.12 eV without RPBE)", "signs": "agree"}, "entrance": "PET-MAD pressed the molecule through the layer onto the slab and lifted it off in several ways, and DFT relaxed only the highest point of the lowest one or two, with the height of its centre held and springs that keep its bonds from stretching far, which can raise it. A point whose layer then moved by over 0.8 Å is passed over, so the easiest way in may be lower. It lay 5.4 Å from the slab, and at -0.17 eV against the free molecule in rev-vdW-DF2. So no clear barrier over the gas was seen, but the potential may hide one further in.", "in_rev-vdW-DF2": {"bonded": "Ir to 4 Ir; C to 1 Ir (×3); O to 1 Ir (×2)", "bonded_on_the_clean_face": "Ir to 5 Ir; C to 1 Ir (×3); O to 1 Ir", "bonds_to_the_slab_Å": {"Ir1–Ir(s)": [2.61, 2.72, 2.82, 2.87], "C6–Ir(s)": [2.38], "O7–Ir(s)": [2.01], "C8–Ir(s)": [2.21], "O15–Ir(s)": [2.3], "C16–Ir(s)": [1.99]}, "own_bonds_Å": {"C2–C6": 1.5, "C6–O7": 1.33, "C6–C8": 1.46, "C8–C10": 1.43, "C10–C11": 1.49, "Ir1–O15": 2.14, "C10–O15": 1.28, "Ir1–C16": 2.04, "C16–O17": 1.19, "Ir1–C18": 1.85, "C18–O19": 1.16}, "bader_charge_e": -0.52, "bader_charges_e": {"Ir1": 0.47, "C2": 0.03, "C6": 0.59, "O7": -1.01, "C8": -0.1, "C10": 0.74, "C11": 0.01, "O15": -1.08, "C16": 0.79, "O17": -1.1, "C18": 0.96, "O19": -1.1}, "work_function_eV": {"the_layer_alone": 4.72, "with_it": 4.79}, "wavenumbers_cm-1": "69 77 81 85 101 107 112 114 132 146 160 180 199 228 250 269 293 329 353 400 414 426 439 470 482 522 537 547 579 627 845 898 925 981 984 988 996 1151 1218 1251 1329 1347 1367 1400 1412 1426 1429 1433 1756 1973 2931 2933 2983 3022 3052 3067 3110", "to_the_nearest_spectators_Å": ["H4–H(l) 2.21", "H3–H(l) 2.24", "O17–H(l) 2.34"], "structure_Å": "Ir1 0.00 0.00 1.02; C2 6.06 1.60 2.77; H3 6.93 1.18 2.24; H4 6.21 2.68 2.90; H5 6.00 1.13 3.76; C6 4.79 1.28 2.04; O7 4.55 -0.03 1.90; C8 3.69 2.23 2.11; H9 3.91 3.12 2.70; C10 2.31 1.84 2.13; C11 1.29 2.55 2.96; H12 1.72 3.41 3.49; H13 0.46 2.88 2.31; H14 0.86 1.85 3.69; O15 1.93 0.83 1.44; C16 -1.60 0.95 1.84; O17 -1.94 1.12 2.97; C18 0.16 -0.96 2.59; O19 0.25 -1.42 3.65; Ir(s) 0.54 -1.19 -1.48; Ir(s) 0.00 1.52 -1.42; Ir(s) -1.73 -1.61 -0.11; Ir(s) -2.27 1.09 -0.03; Ir(s) 4.31 2.43 0.01; Ir(s) 4.90 -0.25 -0.07; Ir(s) 2.46 0.63 -0.79; H(l) 6.74 3.99 1.20; H(l) 9.03 0.64 1.67; H(l) -3.35 2.92 2.45"}, "run_times": ["a search for a fragment's layers with the learned potential PET-MAD (240 atoms): 7,688 s on 16 vCPUs (Intel Xeon).", "anneals by molecular dynamics, and relaxations with a learned potential, and not DFT (168 atoms): 104 s on one shared H100.", "relaxations with a learned potential, and not DFT, 2 runs (168 to 187 atoms): 2 s each on one shared H100.", "rev-vdW-DF2 relaxation of a slab in our DFT code, 9 runs (168 to 187 atoms): 283 to 2,037 s each on 16 vCPUs (AMD EPYC, Intel Xeon).", "rev-vdW-DF2 single point on a slab in our DFT code, with a search for lower electronic states, 6 runs (168 to 187 atoms): 111 to 1,848 s each on 16 vCPUs (AMD EPYC, Intel Xeon).", "a search for a fragment's poses with the learned potential PET-MAD (139 atoms): 2,344 s on 16 vCPUs (Intel Xeon).", "a search for a fragment's poses among spectators with the learned potential PET-MAD (187 atoms): 3,305 s on 16 vCPUs (Intel Xeon).", "r²SCAN+rVV10 single point on a slab in our DFT code, with a search for lower electronic states, 4 runs (168 to 187 atoms): 385 to 1,147 s each on 16 vCPUs (AMD EPYC, Intel Xeon).", "optB88-vdW single point on a slab in our DFT code, with a search for lower electronic states, 4 runs (168 to 187 atoms): 99 to 297 s each on 16 vCPUs (AMD EPYC, Intel Xeon).", "RPBE single point on a slab in our DFT code, with a search for lower electronic states, 4 runs (168 to 187 atoms): 97 to 241 s each on 16 vCPUs (Intel Xeon).", "rev-vdW-DF2 force constants of an adsorbate by finite differences in our DFT code, 4 runs (187 atoms): 2,130 to 3,871 s each on 16 vCPUs (Intel Xeon).", "rev-vdW-DF2 relaxation with a molecule's height held in our DFT code, with the learned potential PET-MAD choosing the steps, 2 runs (187 atoms): 1,012 to 3,214 s each on 16 vCPUs (AMD EPYC, Intel Xeon).", "a run of our DFT code that needed more memory (168 atoms): 1,004 s on 16 vCPUs (AMD EPYC).", "rev-vdW-DF2 single point on a slab in our DFT code, with a search for lower electronic states (168 atoms): 311 s on 32 vCPUs (AMD EPYC)."]}